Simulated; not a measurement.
{"property": "binding energies and charge levels of a defect pair", "host": "zinc-blende GaP", "formula": "GaP", "space_group": "F-43m", "defect": "Zn on a site of Ga next to a vacancy of Ga", "symbol": "Zn_Ga–v_Ga", "method": "The defects' values and the gaps are calculated by DFT, and not measured. The main ones are the hybrid HSE06's, with r²SCAN's beside them where those were obtained. The program is the DFT code (and for some runs version 0.2.0), a plane-wave PAW code, at 420 eV, with one mean-value k-point in each supercell. In every functional the cell is held at r²SCAN's lattice, and the host's sites and the distances between them are r²SCAN's. At each charge r²SCAN relaxed many starts in the small cell (sites, bonds made or broken, spins and random moves), and the best of those in the main cell. HSE06 then relaxed the best few at the charges that might be stable, with further starts where a carrier might settle on one atom. In the main cell the lowest states' energies add r²SCAN's change from that k-point to a 2×2×2 mesh. Charged cells have Kumagai and Oba's correction (Phys. Rev. B 89, 195205), by our own code, with the static permittivity. Band edges are the perfect crystal's in the same functional, a hybrid's from a coarse mesh plus r²SCAN's change to a fine one, and they aren't shifted to the measured gap. As a check of the size, r²SCAN's lowest structures were relaxed again in the large cell. There is no spin–orbit coupling, dispersion term or vibrational energy. Each run's spin is collinear and fixed. Open shells with no net spin were tried only on dangling bonds in a covalent crystal, or where some moments had turned over by themselves. Holes on separate anions were mostly tried only with parallel spins, so their net spin is undecided.", "known_error": "Against 60 measured levels of pairs, most of them in Si and none a deep one in an oxide, this method's HSE06 missed by 0.09 eV on average and by at most 0.42, so close levels or spins may be in the wrong order, and 14 of the 60 came out metastable or at or beyond a band's edge. Against 18 measured binding energies HSE06 missed by 0.21 eV on average and by at most 0.74, nearly always binding too strongly. Other functionals' values weren't checked against measurements. Levels in wide-gap oxides and nitrides are probably less sure, since they move with the share of exact exchange. The large cell moved about 95% of r²SCAN's levels and bindings by 0.09 eV or less, though it tends to move a layered host's further. Searching 61 defects again, with three times the random moves, found a lower state in HSE06 for 5 of them, by 0.2 to 0.5 eV, and at 7 of 183 stable charges.", "definitions": "The two parts are nearest neighbours of their kinds of site, and an interstitial lies beside its partner or on an atom beside it. A binding energy is the separate parts' energy less the pair's, so it's positive where they attract. At a fixed charge the parts share it in the cheapest way that their counted states allow, which may leave a hole (h⁺) or an electron (e⁻) to the crystal. At a given Fermi level each has its own stable charge, and electrons come and go at that level. A neutral defect is the lowest of its neutral state and its charged ones with their carriers given to the crystal, at the band's edge or self-trapped. Each charge has the lowest sites, shape and spin that were found for it, so a level may join states on unlike sites. Levels are thermodynamic. Stable charges, structures and unlabelled values are HSE06's. A level at or just beyond an edge is of a localised state, and may lie inside the real gap, above all where HSE06's is too narrow. Another functional's values are for the same charges, from its own valence band, and may lie outside its own gap. They're left out where no such state was obtained in it, or its lowest isn't counted. A state isn't counted if a carrier has over 30% of its weight spread on the far half of the atoms, so shallow, hydrogen-like levels are missing, and such a donor or acceptor shows as charged across the gap. Nor is one in which the host breaks down at an extreme charge, by joining its anions with more holes than the parts bring or by further atoms leaving their sites, though most that have a milder charge's shape do count, as do most pairs with v_O at +2. Such states weren't searched in full. A state's energy is its cell's less the perfect cell's, with its electrons exchanged at the valence band's top and no reservoir for its atoms. Its nearest atoms are in Å from its middle. An atom's moment is the spin in its share of the cell, which can be a neighbour's dangling bond's. A small v is a vacancy.", "notes_with_values_in_HSE06_unless_they_name_another_method": ["Some of these results are doubtful; see the notes after them."], "band_gap_eV": {"HSE06": 2.24, "r2SCAN": 1.84}, "binding_energies": {"at_fixed_charge": [{"reaction": "Zn_Ga(-1) + v_Ga(0) + h⁺ → Zn_Ga–v_Ga(0)", "doubt": "Undecided, since in HSE06 it would move by +1.8 eV with the rearranged states that aren't counted.", "binding_eV": {"HSE06": 0.78}}, {"reaction": "Zn_Ga(-1) + v_Ga(0) → Zn_Ga–v_Ga(-1)", "binding_eV": {"HSE06": 0.22, "r2SCAN": 0.01, "r2SCAN_in_the_large_cell": 0.01}}, {"reaction": "Zn_Ga(-1) + v_Ga(-1) → Zn_Ga–v_Ga(-2)", "binding_eV": {"HSE06": -0.05, "r2SCAN": -0.2, "r2SCAN_in_the_large_cell": -0.2}}, {"reaction": "Zn_Ga(-1) + v_Ga(-2) → Zn_Ga–v_Ga(-3)", "binding_eV": {"HSE06": -0.41, "r2SCAN": -0.42, "r2SCAN_in_the_large_cell": -0.43}}, {"reaction": "Zn_Ga(-1) + v_Ga(-3) → Zn_Ga–v_Ga(-4)", "binding_eV": {"HSE06": -1.01, "r2SCAN": -0.99, "r2SCAN_in_the_large_cell": -1.0}}], "by_fermi_level_in_HSE06": [{"fermi_level": "the valence band's top", "reaction": "Zn_Ga(-1) + v_Ga(0) → Zn_Ga–v_Ga(0) + e⁻", "doubt": "Undecided, since in HSE06 it would move by +0.6 eV with the rearranged states that aren't counted.", "binding_eV": {"HSE06": 0.78}}, {"fermi_level": "mid-gap", "reaction": "Zn_Ga(-1) + v_Ga(-3) → Zn_Ga–v_Ga(-2) + 2 e⁻", "doubt": "Undecided, since in HSE06 it would move by +1.0 eV with the rearranged states that aren't counted.", "binding_eV": {"HSE06": -0.41}}, {"fermi_level": "the conduction band's bottom", "reaction": "Zn_Ga(-1) + v_Ga(-3) → Zn_Ga–v_Ga(-4)", "binding_eV": {"HSE06": -1.01}}], "between_neutral_defects_in_HSE06": {"doubt": "Undecided, since in HSE06 it would move by +1.8 eV with the rearranged states that aren't counted.", "binding_eV": {"HSE06": 0.78}, "with_their_carriers_in_the_crystal": ["Zn_Ga(-1)"]}, "further_apart_in_r2SCAN": {"charge": -4, "about": "Some pairings beyond nearest neighbours, on the nearest pair's kinds of site, each relaxed once at its spin, with no search. A negative energy means that it's bound more strongly.", "pairings": [{"sites_apart_Å": 5.45, "energy_above_the_nearest_pair_eV": {"r2SCAN": -0.32}}]}}, "stable_charges_in_HSE06": [0, -1, -2, -3, -4], "charge_transition_levels": [{"transition": "(0/-1)", "above_valence_band_eV": {"HSE06": 0.56, "r2SCAN": 0.33, "r2SCAN_in_the_large_cell": 0.32}, "below_conduction_band_in_HSE06_eV": 1.68}, {"transition": "(-1/-2)", "above_valence_band_eV": {"HSE06": 0.86, "r2SCAN": 0.57, "r2SCAN_in_the_large_cell": 0.57}, "below_conduction_band_in_HSE06_eV": 1.38}, {"transition": "(-2/-3)", "above_valence_band_eV": {"HSE06": 1.14, "r2SCAN": 0.83, "r2SCAN_in_the_large_cell": 0.85}, "below_conduction_band_in_HSE06_eV": 1.1}, {"transition": "(-3/-4)", "above_valence_band_eV": {"HSE06": 1.7, "r2SCAN": 1.46, "r2SCAN_in_the_large_cell": 1.46}, "below_conduction_band_in_HSE06_eV": 0.54}], "parts_alone": {"Zn_Ga": {"stable_charges_in_HSE06": [-1], "charge_transition_levels": []}, "v_Ga": {"stable_charges_in_HSE06": [0, -1, -2, -3], "charge_transition_levels": [{"transition": "(0/-1)", "above_valence_band_eV": {"HSE06": 0.58, "r2SCAN": 0.36, "r2SCAN_in_the_large_cell": 0.35}, "below_conduction_band_in_HSE06_eV": 1.65}, {"transition": "(-1/-2)", "above_valence_band_eV": {"HSE06": 0.78, "r2SCAN": 0.61, "r2SCAN_in_the_large_cell": 0.62}, "below_conduction_band_in_HSE06_eV": 1.46}, {"transition": "(-2/-3)", "above_valence_band_eV": {"HSE06": 1.1, "r2SCAN": 0.89, "r2SCAN_in_the_large_cell": 0.9}, "below_conduction_band_in_HSE06_eV": 1.13}]}}, "states": [{"method": "HSE06, with r²SCAN's change to the finer mesh in its energy", "charge": 2, "stable_for_fermi_levels_eV": null, "net_spin_μB": 0, "structure": "One Zn lies on a 4-fold site of Ga, with 4 P at 2.32 to 2.43 Å. A 4-fold site of Ga is empty, 3.86 Å from the Zn.", "energy_eV": {"HSE06": 4255.066}, "of_which_Kumagai_Oba_correction_eV": 0.099}, {"method": "HSE06, with r²SCAN's change to the finer mesh in its energy", "charge": 0, "stable_for_fermi_levels_eV": [0.0, 0.56], "net_spin_μB": 2, "structure": "One Zn lies 0.42 Å from a 4-fold site of Ga, with 3 P at 2.29 to 2.30 Å. One P lies between the sites, with 1 P at 2.29 Å and 2 Ga at 2.62 to 2.63 Å. A 4-fold site of P is empty, 2.78 Å from the Zn and 1.30 Å from the P. A 4-fold site of Ga is empty, 4.20 Å from the Zn and 1.23 Å from the P. The two empty sites are 2.36 Å apart. Those two atoms are 3.75 Å apart. Its largest moments, in μB, are 0.48 on P, 0.48 on P and 0.27 on P.", "energy_eV": {"HSE06": 4253.757}, "of_which_Kumagai_Oba_correction_eV": 0, "nearest_atoms": ["Zn 0.79 1.76 -1.76", "P -0.50 -0.73 0.73", "P -0.95 -2.32 2.32", "Ga -2.05 -1.32 -1.31", "Ga -2.05 1.31 1.32", "P 1.91 0.12 -2.91", "P 1.91 2.91 -0.12", "P -0.85 2.91 -2.91", "P 1.85 -2.51 -0.16", "P 1.86 0.16 2.51"], "next_state_found": {"method": "HSE06", "higher_by_eV": {"HSE06": 0.59}, "net_spin_μB": 2, "structure": "One Zn lies on a 4-fold site of Ga, with 4 P at 2.34 to 2.40 Å. A 4-fold site of Ga is empty, 3.80 Å from the Zn. Its largest moments, in μB, are 0.68 on P, 0.61 on P, 0.38 on P and -0.34 on P. With opposed moments it may be a broken-symmetry stand-in, in which case the true spin state and the gaps to other spins may differ."}}, {"method": "HSE06, with r²SCAN's change to the finer mesh in its energy", "charge": -1, "stable_for_fermi_levels_eV": [0.56, 0.86], "net_spin_μB": 1, "structure": "One P lies between the sites, with 1 P at 2.31 Å and 2 Ga at 2.48 to 2.58 Å. One Zn lies 0.40 Å from a 4-fold site of Ga, with 3 P at 2.29 to 2.31 Å. A 4-fold site of Ga is empty, 1.37 Å from the P and 4.18 Å from the Zn. A 4-fold site of P is empty, 1.20 Å from the P and 2.76 Å from the Zn. The two empty sites are 2.36 Å apart. Those two atoms are 3.69 Å apart. Its largest moments, in μB, are 0.34 on P and 0.26 on P.", "energy_eV": {"HSE06": 4254.315}, "of_which_Kumagai_Oba_correction_eV": 0.176, "nearest_atoms": ["P 0.74 -0.58 -0.62", "Zn -1.76 0.82 1.71", "P 2.29 -0.93 -2.29", "Ga -1.30 -2.00 -1.32", "P -0.07 1.83 -2.51", "P 2.45 1.79 0.11", "Ga 1.34 -2.06 1.28", "P -2.89 1.96 0.07", "P -0.13 1.93 2.88", "P -2.91 -0.82 2.87"], "next_state_found": {"method": "HSE06, with r²SCAN's change to the finer mesh in its energy", "higher_by_eV": {"HSE06": 0.2}, "net_spin_μB": 3, "structure": "One Zn lies on a 4-fold site of Ga, with 4 P at 2.35 to 2.38 Å. A 4-fold site of Ga is empty, 3.83 Å from the Zn. Its largest moments, in μB, are 0.68 on P, 0.54 on P, 0.54 on P and 0.36 on P."}}, {"method": "HSE06, with r²SCAN's change to the finer mesh in its energy", "charge": -2, "stable_for_fermi_levels_eV": [0.86, 1.14], "net_spin_μB": 0, "structure": "One P lies between the sites, with 1 P at 2.36 Å and 2 Ga at 2.43 Å. One Zn lies 0.34 Å from a 4-fold site of Ga, with 3 P at 2.30 to 2.33 Å. A 4-fold site of Ga is empty, 1.53 Å from the P and 4.10 Å from the Zn. A 4-fold site of P is empty, 1.00 Å from the P and 2.70 Å from the Zn. The two empty sites are 2.36 Å apart. Those two atoms are 3.48 Å apart.", "energy_eV": {"HSE06": 4255.173}, "of_which_Kumagai_Oba_correction_eV": 0.551, "nearest_atoms": ["P -0.63 -0.57 0.57", "Zn 0.83 1.67 -1.67", "P -0.91 -2.23 2.23", "P 1.85 -2.51 -0.03", "P 1.86 0.03 2.51", "Ga -2.06 -1.30 -1.26", "Ga -2.06 1.26 1.30", "P 1.97 2.85 -0.06", "P 1.97 0.06 -2.85", "P -0.79 2.85 -2.85"], "next_state_found": {"method": "HSE06, with r²SCAN's change to the finer mesh in its energy", "higher_by_eV": {"HSE06": 0.1}, "net_spin_μB": 2, "structure": "One Zn lies on a 4-fold site of Ga, with 4 P at 2.35 to 2.39 Å. A 4-fold site of Ga is empty, 3.82 Å from the Zn. Its largest moments, in μB, are 0.66 on P, 0.62 on P and 0.12 on P."}}, {"method": "HSE06, with r²SCAN's change to the finer mesh in its energy", "charge": -3, "stable_for_fermi_levels_eV": [1.14, 1.7], "net_spin_μB": 1, "structure": "One Zn lies on a 4-fold site of Ga, with 4 P at 2.35 to 2.39 Å. A 4-fold site of Ga is empty, 3.81 Å from the Zn. Its largest moments, in μB, are 0.67 on P.", "energy_eV": {"HSE06": 4256.311}, "of_which_Kumagai_Oba_correction_eV": 1.136, "nearest_atoms": ["Zn -1.35 0.03 1.35", "P 2.55 -1.30 -2.56", "P 0.09 1.19 -2.56", "P 2.56 1.20 -0.08", "P 0.01 1.36 2.73", "P -2.73 1.36 -0.01", "P -0.04 -1.41 0.03", "P -2.71 -1.38 2.71"]}, {"method": "HSE06, with r²SCAN's change to the finer mesh in its energy", "charge": -4, "stable_for_fermi_levels_eV": [1.7, 2.24], "net_spin_μB": 0, "structure": "One Zn lies on a 4-fold site of Ga, with 4 P at 2.33 to 2.39 Å. A 4-fold site of Ga is empty, 3.73 Å from the Zn.", "energy_eV": {"HSE06": 4258.011}, "of_which_Kumagai_Oba_correction_eV": 1.933, "nearest_atoms": ["Zn 1.32 -0.04 -1.32", "P -0.12 -1.19 0.10", "P -2.54 1.27 0.09", "P -2.56 -1.18 2.55", "P -0.08 1.29 2.54", "P 0.04 1.40 -2.74", "P 2.75 -1.31 -2.75", "P 2.74 1.40 -0.04"]}], "search": {"charges_tried": [-6, -5, -4, -3, -2, -1, 0, 1, 2, 3, 4], "r2SCAN_relaxations_in_the_small_cell": 445, "r2SCAN_relaxations_in_the_main_cell": 95, "HSE06_relaxations": 29}, "host_crystal": {"lattice": "relaxed in r²SCAN", "primitive_cell_Å": ["2.7255 -2.7255 0.0000", "-2.7255 0.0000 -2.7255", "2.7255 2.7255 0.0000"], "atoms_Å": ["Ga 0.0000 0.0000 0.0000", "P 1.3628 -1.3628 -1.3627"], "static_permittivity_in_r2SCAN_xx_yy_zz": [11.4, 11.4, 11.4], "supercells": {"small": {"atoms": 64, "nearest_image_Å": 10.9}, "main": {"atoms": 216, "nearest_image_Å": 16.4, "matrix": [[-3, -6, -3], [-3, 0, 3], [-3, 0, -3]], "k_point": [0.23, -0.23, -0.25]}, "large": {"atoms": 512, "nearest_image_Å": 21.8}}}, "notes_on_the_results": {"notes_with_values_in_HSE06_unless_they_name_another_method": ["Zn_Ga–v_Ga(0) is metastable: in r²SCAN the same atoms are 1.50 eV lower as another defect, which isn't counted and wasn't itself searched. There: One P lies on a 4-fold site of Ga, with 3 P at 2.25 to 2.27 Å. One Zn lies 0.34 Å from a 4-fold site of Ga, with 3 P at 2.29 Å. A 4-fold site of P is empty, 2.35 Å from the P and 2.70 Å from the Zn. Those two atoms are 4.13 Å apart. Of the host's other atoms, these have drawn together: Ga–Ga from 3.85 to 2.83 Å.", "Zn_Ga–v_Ga(0) is metastable: in HSE06 the same atoms are 1.75 eV lower as another defect, which isn't counted and wasn't itself searched. There: One Zn lies 0.31 Å from a 4-fold site of Ga, with 3 P at 2.30 to 2.31 Å. One P lies on a 4-fold site of Ga, with 3 P at 2.24 to 2.25 Å. A 4-fold site of P is empty, 2.67 Å from the Zn and 2.37 Å from the P. Those two atoms are 4.12 Å apart. Of the host's other atoms, these have drawn together: Ga–Ga from 3.85 to 2.82 Å.", "Zn_Ga–v_Ga(0) has more of the host's atoms off their sites than at -4, so its further carriers may be held by the rearranged host as much as by the defect.", "Zn_Ga–v_Ga(-1) is metastable: in r²SCAN the same atoms are 0.14 eV lower as another defect, which isn't counted and wasn't itself searched. There: One Zn lies 0.34 Å from a 4-fold site of Ga, with 3 P at 2.29 to 2.30 Å. One P lies 0.37 Å from a 4-fold site of Ga, with 3 P at 2.24 to 2.64 Å. A 4-fold site of P is empty, 2.70 Å from the Zn and 2.14 Å from the P. Those two atoms are 4.04 Å apart. Of the host's other atoms, these have drawn together: Ga–Ga from 3.85 to 2.86 Å. Its largest moments, in μB, are 0.27 on P and 0.23 on P.", "Zn_Ga–v_Ga(-1) has more of the host's atoms off their sites than at -4, so its further carriers may be held by the rearranged host as much as by the defect.", "Zn_Ga–v_Ga(-2) has another spin within 0.1 eV, so its spin is undecided.", "Zn_Ga–v_Ga(-2) has more of the host's atoms off their sites than at -4, so its further carriers may be held by the rearranged host as much as by the defect.", "In r²SCAN, at some Fermi levels, the atoms of Zn_Ga–v_Ga are lower as another defect of charge +2, which isn't counted. There: One P lies on a 4-fold site of Ga, with 3 P at 2.26 Å. One Zn lies 0.42 Å from a 4-fold site of Ga, with 3 P at 2.28 Å. A 4-fold site of P is empty, 2.29 Å from the P and 2.78 Å from the Zn. Those two atoms are 4.16 Å apart.", "Zn_Ga–v_Ga(+2) has a state in which atoms of the host have joined or left their sites to take the further holes, which isn't counted. It would lie under the less positive charges for a Fermi level below 0.53 eV.", "Zn_Ga–v_Ga(+4) has a state in which atoms of the host have joined or left their sites to take the further holes, which isn't counted. It would lie under the less positive charges for a Fermi level below 0.08 eV.", "v_Ga(0) has another spin within 0.1 eV, so its spin is undecided.", "In r²SCAN, at some Fermi levels, the atoms of v_Ga are lower as another defect of charge +3, which isn't counted. There: One P lies on a 4-fold site of Ga, with 3 P at 2.26 Å. A 4-fold site of P is empty, 2.29 Å from the P.", "v_Ga(+2) has a state in which atoms of the host have joined or left their sites to take the further holes, which isn't counted. It would lie under the less positive charges for a Fermi level below 0.35 eV.", "v_Ga(+3) has a state in which atoms of the host have joined or left their sites to take the further holes, which isn't counted. It would lie under the less positive charges for a Fermi level below 0.40 eV."]}, "run_times": ["search of many r²SCAN relaxations, four at a time, in the small cell, 16 runs (63 to 64 atoms): 564 to 1,862 s each on 16 vCPUs (AMD EPYC).", "r²SCAN relaxation, in the main cell, 97 runs: 4 to 17 s each on one H100.", "HSE06 band edges, in the primitive cell (2 atoms): 6 s on 32 vCPUs (AMD EPYC).", "r²SCAN band edges, in the primitive cell, 2 runs (2 atoms): 5 to 24 s each on 32 vCPUs (AMD EPYC).", "HSE06 relaxation, in the main cell, 30 runs: 10 to 70 s each on one H100.", "r²SCAN single point, in the main cell on 2×2×2 k-points, 29 runs: 7 to 15 s each on one H100.", "r²SCAN single point, in the main cell, 12 runs: 4 to 8 s each on one H100.", "r²SCAN relaxation, in the large cell, 6 runs: 11 to 36 s each on one H100."]}